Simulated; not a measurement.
{"material": "amorphous Ga₁O₀.₉₁N₀.₃₉ on 4H-SiC", "family": "amorphous insulators on GaN and silicon carbide", "design": {"channel": "4H-SiC", "host": "Ga", "guest": null, "share": 0.4, "nitrogen": 0.3}, "what": "one cell of amorphous Ga₁O₀.₉₁N₀.₃₉", "formula": "Ga56N22O51", "method": "Quenched from the melt with the learned potential PET-MAD, which also gave the vibrations, and relaxed with its cell in r²SCAN (our DFT code). The gap with vibrations is from one snapshot, so its difference from the gap at rest is noisy. A gap is at Γ. It passes over one filled level for every 20 anions, and up to as many empty ones that are spread over fewer than ten atoms. The optical permittivity is from r²SCAN in VASP.", "check_against_measurements": {"summary": "Barriers for holes were compared with 18 photoemission values from three groups, mostly of simple oxides on GaN. A change of insulator within one group's values was 0.63 eV off, against 1.03 eV for predicting no change, but among the metal oxides alone it was hardly better than predicting no change. Barriers for electrons failed the same check (1.6 eV off, no better than no change), and oxynitrides, the interface's own dipole and the other properties are unchecked.", "properties": {"barrier for holes": {"bar": "missed, with an error in a change of 0.63 eV, where 0.5 was allowed and predicting no change gives 1.03", "least_change_taken_as_resolved": "0.65 eV"}}, "failed": {"barrier for electrons": "an error in a change of 1.63 eV, against a bar of 0.50 and 1.60 for predicting no change"}}, "known_limit": "Against 12 measured cases on GaN and SiC, ten of this method's conduction edges were within about 0.8 eV, as often high as low. MgO's was about 3 eV too low, and that of an oxide of Al and Ti 1.5 eV too high. So a change in the barrier for electrons between insulators was no better than predicting none.", "caveats": ["By our own rule, a cell is partly crystallised if its cations' strongest Bragg peak is over half a perfect crystal's. Glassy ones have 0.15 to 0.4 of it, and some lie between.", "The hybrid's gaps of these glasses can miss those of real films by about 2 eV either way. Silica's is 9.9 eV against a measured 8.9 (Afanas'ev and Stesmans, 2000), and MgO's barriers on GaN are 2.3 eV for holes and 0.1 for electrons, against a measured 1.2 and 2.8 (Supardan and colleagues, 2019)."], "quench_ps": 14.4, "partly_crystallised": false, "density_g_cm3": 5.161, "optical_permittivity_zz": 4.089, "gap_ev": {"r2scan": 1.808, "hse06": 2.746, "dielectric_dependent_pbe0": 3.425, "dielectric_dependent_pbe0_with_vibrations": 3.129}, "cations": {"Ga": {"anions_around": 4.179, "median_bond_angstrom": 1.905}}, "largest_force_left_ev_angstrom": 0.038, "structure_from_learned_potential": {"lattice_angstrom": [[11.756, 0.0, 0.0], [0.0, 11.756, 0.0], [0.0, 0.0, 11.756]], "sites_fractional": [["O", 0.7929, 0.4562, 0.7665], ["O", 0.1715, 0.3405, 0.0071], ["O", 0.0219, 0.7482, 0.9894], ["O", 0.8091, 0.6147, 0.5713], ["Ga", 0.6933, 0.2347, 0.0367], ["O", 0.6855, 0.1774, 0.6331], ["O", 0.0613, 0.7954, 0.2421], ["Ga", 0.1126, 0.7218, 0.1193], ["O", 0.9132, 0.9535, 0.996], ["Ga", 0.5578, 0.5915, 0.2593], ["Ga", 0.7539, 0.9033, 0.4744], ["Ga", 0.1046, 0.1199, 0.4841], ["Ga", 0.7028, 0.7452, 0.0254], ["Ga", 0.9142, 0.734, 0.5438], ["Ga", 0.8075, 0.4983, 0.0872], ["Ga", 0.5134, 0.1939, 0.6059], ["N", 0.1192, 0.2726, 0.5607], ["O", 0.3538, 0.3681, 0.4456], ["Ga", 0.8687, 0.4757, 0.6293], ["Ga", 0.769, 0.987, 0.9276], ["O", 0.2904, 0.6589, 0.4731], ["O", 0.8642, 0.8397, 0.6583], ["O", 0.5088, 0.1594, 0.765], ["N", 0.234, 0.5048, 0.626], ["Ga", 0.6955, 0.5474, 0.8434], ["Ga", 0.3969, 0.2602, 0.1186], ["O", 0.7788, 0.1032, 0.0422], ["Ga", 0.5738, 0.1238, 0.3371], ["O", 0.7956, 0.0218, 0.7725], ["O", 0.3527, 0.2322, 0.635], ["N", 0.513, 0.5745, 0.5315], ["Ga", 0.0786, 0.7656, 0.7277], ["O", 0.108, 0.5708, 0.1587], ["O", 0.0066, 0.638, 0.7784], ["Ga", 0.0492, 0.2245, 0.7063], ["Ga", 0.0725, 0.4435, 0.0667], ["O", 0.4568, 0.2196, 0.2674], ["N", 0.7765, 0.6177, 0.967], ["N", 0.9442, 0.4733, 0.9765], ["O", 0.6122, 0.5811, 0.1146], ["Ga", 0.372, 0.5986, 0.6042], ["Ga", 0.9393, 0.6295, 0.924], ["O", 0.2593, 0.1113, 0.4254], ["O", 0.2205, 0.7846, 0.8029], ["N", 0.4527, 0.6835, 0.9598], ["O", 0.0093, 0.4297, 0.716], ["Ga", 0.0069, 0.3533, 0.4736], ["O", 0.167, 0.1961, 0.8184], ["Ga", 0.566, 0.8215, 0.3051], ["N", 0.8662, 0.8008, 0.4026], ["N", 0.8589, 0.5727, 0.2237], ["O", 0.8281, 0.0366, 0.499], ["Ga", 0.3089, 0.0031, 0.9987], ["O", 0.5314, 0.2397, 0.0283], ["Ga", 0.6929, 0.3437, 0.2668], ["O", 0.3939, 0.4259, 0.0663], ["O", 0.0044, 0.2035, 0.3704], ["Ga", 0.5508, 0.974, 0.0804], ["O", 0.2405, 0.2756, 0.2355], ["N", 0.0587, 0.92, 0.7727], ["Ga", 0.0862, 0.2467, 0.225], ["Ga", 0.3253, 0.1832, 0.7852], ["Ga", 0.5022, 0.0084, 0.8192], ["O", 0.39, 0.6675, 0.7395], ["N", 0.7141, 0.2142, 0.3631], ["O", 0.3797, 0.3204, 0.8499], ["Ga", 0.9163, 0.38, 0.8491], ["Ga", 0.0449, 0.8989, 0.9334], ["O", 0.6674, 0.8114, 0.5715], ["N", 0.4055, 0.9261, 0.0934], ["Ga", 0.6446, 0.6529, 0.5691], ["Ga", 0.5002, 0.4348, 0.4597], ["O", 0.6909, 0.2584, 0.8761], ["Ga", 0.2592, 0.3495, 0.577], ["N", 0.0419, 0.1714, 0.0967], ["Ga", 0.1536, 0.8602, 0.4948], ["Ga", 0.5085, 0.7298, 0.8117], ["O", 0.2503, 0.7395, 0.048], ["Ga", 0.0043, 0.5252, 0.2765], ["Ga", 0.7273, 0.274, 0.5175], ["Ga", 0.5019, 0.5333, 0.0137], ["N", 0.3408, 0.0214, 0.8326], ["O", 0.5524, 0.8733, 0.7575], ["O", 0.2541, 0.8759, 0.3764], ["N", 0.9205, 0.2313, 0.8012], ["Ga", 0.1489, 0.1797, 0.9831], ["O", 0.6583, 0.9457, 0.3534], ["O", 0.462, 0.8622, 0.4241], ["Ga", 0.3576, 0.9843, 0.4618], ["Ga", 0.9281, 0.0734, 0.0992], ["O", 0.6459, 0.667, 0.7449], ["Ga", 0.7745, 0.1854, 0.761], ["Ga", 0.2903, 0.676, 0.8954], ["O", 0.6136, 0.0748, 0.1889], ["N", 0.0771, 0.7332, 0.5649], ["O", 0.6535, 0.6885, 0.3488], ["Ga", 0.1335, 0.5181, 0.757], ["N", 0.8836, 0.0144, 0.2475], ["Ga", 0.7361, 0.9705, 0.2101], ["N", 0.0448, 0.5041, 0.4275], ["O", 0.0131, 0.3831, 0.2049], ["N", 0.6561, 0.8486, 0.1378], ["O", 0.4876, 0.0959, 0.474], ["O", 0.0558, 0.9695, 0.435], ["O", 0.5699, 0.4619, 0.8884], ["N", 0.2101, 0.5395, 0.8929], ["O", 0.2578, 0.9389, 0.5933], ["Ga", 0.5351, 0.2959, 0.8772], ["Ga", 0.2914, 0.4145, 0.9414], ["Ga", 0.8076, 0.6844, 0.3117], ["O", 0.1546, 0.993, 0.9894], ["Ga", 0.2281, 0.9387, 0.7526], ["N", 0.7436, 0.3563, 0.1234], ["N", 0.8551, 0.3619, 0.5227], ["O", 0.5741, 0.3238, 0.5364], ["O", 0.3063, 0.1616, 0.0304], ["O", 0.6039, 0.0175, 0.9391], ["N", 0.4453, 0.711, 0.2447], ["O", 0.5802, 0.4461, 0.3205], ["O", 0.7403, 0.833, 0.8912], ["Ga", 0.8579, 0.1226, 0.3698], ["Ga", 0.3529, 0.7557, 0.3696], ["O", 0.0194, 0.0911, 0.6206], ["Ga", 0.9757, 0.8961, 0.3168], ["Ga", 0.7133, 0.8327, 0.73], ["Ga", 0.3979, 0.7679, 0.0963], ["Ga", 0.9326, 0.9829, 0.6896], ["Ga", 0.1494, 0.5885, 0.507], ["Ga", 0.3267, 0.2374, 0.3572]]}, "structure_after_r2scan": {"lattice_angstrom": [[11.78, -0.158, 0.118], [-0.158, 11.778, 0.067], [0.118, 0.067, 11.666]], "sites_fractional": [["O", 0.7956, 0.4579, 0.7687], ["O", 0.1737, 0.34, 0.0094], ["O", 0.0203, 0.7486, 0.9882], ["O", 0.8092, 0.6113, 0.5691], ["Ga", 0.6886, 0.2306, 0.0377], ["O", 0.6839, 0.1732, 0.6332], ["O", 0.0559, 0.7989, 0.2383], ["Ga", 0.1111, 0.7265, 0.1171], ["O", 0.9102, 0.9541, 0.9925], ["Ga", 0.5551, 0.5941, 0.2589], ["Ga", 0.7545, 0.9021, 0.4716], ["Ga", 0.1047, 0.1204, 0.4837], ["Ga", 0.696, 0.738, 0.0323], ["Ga", 0.9143, 0.7348, 0.5441], ["Ga", 0.8135, 0.4949, 0.0865], ["Ga", 0.5127, 0.1944, 0.6064], ["N", 0.1214, 0.2723, 0.5592], ["O", 0.3564, 0.3712, 0.4453], ["Ga", 0.8715, 0.4744, 0.6284], ["Ga", 0.7651, 0.9835, 0.9298], ["O", 0.2926, 0.6607, 0.4742], ["O", 0.8663, 0.8355, 0.6622], ["O", 0.5063, 0.1619, 0.7666], ["N", 0.2343, 0.5048, 0.627], ["Ga", 0.7002, 0.5495, 0.8461], ["Ga", 0.3927, 0.2606, 0.1202], ["O", 0.7777, 0.1023, 0.0422], ["Ga", 0.5741, 0.1284, 0.3371], ["O", 0.7934, 0.0151, 0.7711], ["O", 0.3532, 0.2344, 0.635], ["N", 0.5153, 0.5736, 0.5354], ["Ga", 0.0803, 0.7643, 0.7254], ["O", 0.1031, 0.5757, 0.1564], ["O", 0.0098, 0.6343, 0.7776], ["Ga", 0.049, 0.2241, 0.7076], ["Ga", 0.0775, 0.4477, 0.0623], ["O", 0.4578, 0.2205, 0.2684], ["N", 0.7808, 0.618, 0.97], ["N", 0.9465, 0.4716, 0.9765], ["O", 0.6091, 0.5932, 0.1106], ["Ga", 0.3728, 0.6, 0.6037], ["Ga", 0.9407, 0.6278, 0.9237], ["O", 0.26, 0.1119, 0.4254], ["O", 0.2218, 0.7819, 0.7978], ["N", 0.4509, 0.6834, 0.9594], ["O", 0.0103, 0.4266, 0.717], ["Ga", 0.01, 0.3507, 0.4736], ["O", 0.1675, 0.1967, 0.8179], ["Ga", 0.5674, 0.8224, 0.3009], ["N", 0.8654, 0.7994, 0.4025], ["N", 0.8525, 0.5591, 0.234], ["O", 0.8292, 0.0355, 0.4983], ["Ga", 0.3053, 0.0019, 0.0012], ["O", 0.5275, 0.2387, 0.029], ["Ga", 0.6966, 0.3503, 0.2682], ["O", 0.3937, 0.4264, 0.0669], ["O", 0.0062, 0.2043, 0.3707], ["Ga", 0.5489, 0.9746, 0.0819], ["O", 0.2456, 0.276, 0.2342], ["N", 0.0606, 0.917, 0.7714], ["Ga", 0.0896, 0.248, 0.2225], ["Ga", 0.3267, 0.1832, 0.7868], ["Ga", 0.5006, 0.009, 0.8203], ["O", 0.3923, 0.6661, 0.7405], ["N", 0.7168, 0.2166, 0.3617], ["O", 0.3817, 0.3225, 0.8491], ["Ga", 0.9135, 0.3772, 0.8499], ["Ga", 0.0422, 0.8992, 0.9327], ["O", 0.6694, 0.8103, 0.5739], ["N", 0.4027, 0.9252, 0.0926], ["Ga", 0.6468, 0.6518, 0.5755], ["Ga", 0.5036, 0.4359, 0.4622], ["O", 0.6901, 0.2567, 0.8753], ["Ga", 0.2604, 0.3506, 0.5784], ["N", 0.0418, 0.1721, 0.0965], ["Ga", 0.1525, 0.8617, 0.4911], ["Ga", 0.5105, 0.7307, 0.8114], ["O", 0.2496, 0.7416, 0.0443], ["Ga", 0.003, 0.5219, 0.2775], ["Ga", 0.7288, 0.2724, 0.5173], ["Ga", 0.5006, 0.5353, 0.0121], ["N", 0.3396, 0.0208, 0.8326], ["O", 0.5523, 0.8762, 0.7573], ["O", 0.2539, 0.8771, 0.3709], ["N", 0.9183, 0.2278, 0.8034], ["Ga", 0.1501, 0.1799, 0.9825], ["O", 0.6603, 0.9456, 0.3547], ["O", 0.4605, 0.8663, 0.4185], ["Ga", 0.3577, 0.9858, 0.4591], ["Ga", 0.927, 0.0733, 0.0957], ["O", 0.6477, 0.6675, 0.7481], ["Ga", 0.7732, 0.1816, 0.7604], ["Ga", 0.2903, 0.6756, 0.8929], ["O", 0.6119, 0.0758, 0.1898], ["N", 0.0765, 0.7326, 0.5625], ["O", 0.6521, 0.6903, 0.3448], ["Ga", 0.1335, 0.5168, 0.7592], ["N", 0.8829, 0.0157, 0.2466], ["Ga", 0.7346, 0.9742, 0.2095], ["N", 0.0473, 0.5033, 0.4282], ["O", 0.0187, 0.3829, 0.2044], ["N", 0.6532, 0.8517, 0.1389], ["O", 0.4873, 0.0969, 0.4754], ["O", 0.056, 0.9698, 0.4338], ["O", 0.5726, 0.4627, 0.8902], ["N", 0.2082, 0.5374, 0.8966], ["O", 0.2578, 0.9382, 0.5902], ["Ga", 0.5361, 0.2977, 0.8779], ["Ga", 0.2942, 0.4151, 0.9403], ["Ga", 0.8071, 0.6785, 0.3161], ["O", 0.1514, 0.9903, 0.9936], ["Ga", 0.2299, 0.9371, 0.7511], ["N", 0.7371, 0.3569, 0.119], ["N", 0.859, 0.3584, 0.5254], ["O", 0.5775, 0.3249, 0.5366], ["O", 0.3048, 0.16, 0.0301], ["O", 0.6026, 0.0202, 0.9384], ["N", 0.4438, 0.7101, 0.2436], ["O", 0.5806, 0.4492, 0.3188], ["O", 0.7294, 0.8307, 0.8963], ["Ga", 0.8581, 0.1239, 0.3685], ["Ga", 0.3518, 0.7591, 0.3666], ["O", 0.0191, 0.0911, 0.622], ["Ga", 0.9738, 0.8992, 0.3157], ["Ga", 0.7136, 0.8385, 0.7323], ["Ga", 0.3962, 0.7667, 0.0954], ["Ga", 0.9345, 0.9791, 0.6919], ["Ga", 0.1507, 0.5888, 0.508], ["Ga", 0.3286, 0.2402, 0.359]]}, "run_times": ["r²SCAN and HSE06 on the channel's crystal in our DFT code (8 atoms): 8 s on 16 vCPUs (Intel Xeon).", "melt, quench and vibrations of the glass with PET-MAD, 6 runs (129 atoms): 2,944 to 3,300 s each on 4 vCPUs (AMD EPYC).", "r²SCAN relaxation of the glass in our DFT code, 6 runs (129 atoms): 248 to 1,184 s each on 16 vCPUs (Intel Xeon).", "levels of the glass in our DFT code, once with HSE06 and twice with dielectric-dependent PBE0, 6 runs (129 atoms): 490 to 1,210 s each on 16 vCPUs (AMD EPYC, Intel Xeon).", "melt and quench of the insulator on the channel with PET-MAD, 10 runs (303 atoms): 1,044 to 2,147 s each on 16 vCPUs (AMD EPYC).", "r²SCAN relaxation of the stack in our DFT code, 10 runs (399 atoms): 216 to 595 s each on 16 vCPUs (Intel Xeon)."]}